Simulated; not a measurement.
{"property": "hyperfine couplings of a paramagnetic defect, as ESR and ENDOR would see them", "host": "rock-salt MgO", "formula": "MgO", "defect": "vanadium (V, which isn't a vacancy) on a site of Mg", "symbol": "V_Mg", "charge": 1, "spin_S": "1", "method": "Every coupling is calculated by DFT, and not measured, in the plane-wave PAW program VASP 6.6.1 (a patched build), with the tensors as in Szász, Hornos, Marsman and Gali (Phys. Rev. B 88, 075202). Each is under its method's name: the screened hybrid HSE06; DD-PBE0, an unscreened hybrid with a share of 1/ε∞ = 0.333 of exact exchange (with ε∞ from r²SCAN in our DFT code); the meta-GGA r²SCAN; or the GGA PBEsol. With less exact exchange a trapped carrier tends to spread further. The cell has 160 sites, on r²SCAN's lattice from our DFT code, with the Γ point alone, a cutoff of 405 eV and the PAW files Mg_pv, O and V_pv. The starting structure and the spin came from an earlier search over sites, shapes and spins, in r²SCAN and HSE06 in our DFT code. HSE06 relaxed it at that spin, aiming at forces under 0.05 eV/Å. Each method was then made self-consistent at that one structure and spin, from HSE06's orbitals. The contact term includes VASP's perturbative term for the core's polarisation at O and V, which VASP finds with a GGA's potential in every method. It leaves out the frozen core's polarisation at Mg. No zero-field splitting is given, since this method can't give one for spins on heavier atoms or on separate anions. The calculation is scalar-relativistic, with no spin–orbit coupling, and so has no g shift and no orbital term. It has no vibrations either. Nuclear spins, moments and abundances are from EasySpin's table, after Stone (IAEA INDC(NDS)-0658 and 0650). For V the quadrupole moment is from Stone's later table (INDC(NDS)-0833).", "lab_check": "For transition-metal guests' own nuclei, the method missed its check against 28 measured couplings: HSE06's median error in a coupling's size was 39%, with 8 within 30%. DD-PBE0's was 39%, r²SCAN's 51% and PBEsol's 48%. Even the 16 d³ and d⁵ ions of V to Fe, which have little orbital moment, were all too small in size in HSE06, by 30 to 57%. The 5 d⁷ and d⁸ ions of Co, Ni and Cu, whose orbital term is left out, were all too large, by 15 to 216%. For nuclei other than transition-metal guests' own, the method passed its check against 73 measured couplings of 45 centres: HSE06's median error in a coupling's size was 7%, with 65 within 30%. DD-PBE0's was 7%, r²SCAN's 10% and PBEsol's 19%. HSE06's median error in 16 measured quadrupole couplings' sizes was 8%, and 58 of 71 centres had the point group of their source's model. Signs weren't checked, and many of the measured values were read from abstracts or from others' tables. Another 8 measured centres have no finished calculation.", "known_error": "In tests in HSE06 on a few centres, the largest coupling of the atom with the most spin changed by up to 7% in a cell twice as large (5 centres, in SiC, AlN, Si₃N₄ and HfO₂), by up to 3% with a higher cutoff and finer grids (9 centres), and by under 1% when relaxed further (10). In the first two of those tests, weaker couplings changed by up to 11% and 6%. All of those were at the Γ point. For five more centres in smaller cells of InGaZnO₄, In₂O₃ and ZnO, three of them at a mean-value point, the higher cutoff and finer grids changed none by over 4%. In narrower gaps the spin reaches further, and the errors are larger: for Se⁺ in Si, in PBEsol, 512 sites on a mesh changed the nearest Si's coupling by about 20%, and a weaker one by over a factor of two. Each PAW file was tested on a few small radicals or free ions, against all-electron X2C in PySCF in the same functional, with the coupling's operator by our own code. Each isotope below has VASP's error in a for the worst test with s-like spin, and for the worst with pure p or d spin, whose a comes from polarisation alone, where there was such a test. Those errors are percentages of the all-electron HSE06 value, and a positive one lies on the side away from zero. With p or d spin, much of r²SCAN's and PBEsol's difference from HSE06 in a is this error in the core's treatment, so b and the atoms' spins compare the functionals more fairly. The field gradients weren't tested in that way. Quadrupole couplings of B, Zn, Ga, Ge and In may be somewhat off. Searching 47 defects again, with three times the random moves, found a state that was over 0.1 eV lower at 5 of their 154 stable charges (3%), all in oxides.", "definitions": "Couplings are for H = S·A·I, with the state's whole spin S, and include the sign of the isotope's magnetic moment. The isotropic part a is the contact term. The axial part b is half of the dipolar principal value of largest size, so an axial tensor has a + 2b along its axis and a − b across it. At g = 2, 28.0 MHz splits a line by 1 mT. Vzz is the electric field gradient's principal value of largest size, and η is |Vxx − Vyy|/|Vzz|. In the methods other than HSE06, b and Vzz are from the principal values whose axes lie nearest to HSE06's. An atom's spin is the net spin, in electrons, of all the space that is nearer to it than to any other atom, so a vacancy's is shared among its neighbours. The parts by angular momentum are those within its PAW sphere, which misses much of a diffuse orbital and can take in some of a neighbour's. Places are in Å from the defect's middle. They and the axes are in the Cartesian frame of the primitive cell below. A small v is a vacancy.", "notes": ["Spin lies in the d shell of V. Except in high-spin d⁵ and octahedral d³, the missing orbital term can change its couplings by up to a factor of three, or even their sign."], "structure_in_HSE06": {"in_words": "One V lies on a 6-fold site of Mg, with 6 O at 2.02 to 2.08 Å.", "atoms_as_element_x_y_z_spin": ["V 0.00 0.00 0.00 1.85", "O 2.02 0.00 0.00 0.01", "O -2.02 0.00 0.00 0.01", "O 0.00 2.02 0.00 0.01", "O 0.00 -2.02 0.00 0.01", "O 0.00 0.00 -2.08 0.04", "O 0.00 0.00 2.08 0.04"]}, "spin_on_all_atoms_by_element": {"HSE06": {"Mg": 0.01, "O": 0.14, "V": 1.85}, "DD-PBE0": {"Mg": 0.01, "O": 0.13, "V": 1.86}, "r²SCAN": {"Mg": 0.01, "O": 0.15, "V": 1.83}, "PBEsol": {"Mg": 0.03, "O": 0.18, "V": 1.79}}, "isotopes": {"⁵¹V": {"I": "7/2", "γ/2π_MHz/T": 11.213, "Q_barn": -0.052, "natural_abundance_percent": 99.75, "tests_on_radicals": {"with pure d spin": {"all_electron_a_in_HSE06_MHz": -278, "VASP's_error_percent": {"HSE06": 1, "PBEsol": 5}}}}, "¹⁷O": {"I": "5/2", "γ/2π_MHz/T": -5.774, "Q_barn": -0.0256, "natural_abundance_percent": 0.038, "tests_on_radicals": {"with s-like spin": {"all_electron_a_in_HSE06_MHz": -275, "VASP's_error_percent": {"HSE06": 3, "r²SCAN": 15, "PBEsol": 6}}, "with pure p spin": {"all_electron_a_in_HSE06_MHz": -58.8, "VASP's_error_percent": {"HSE06": 5, "r²SCAN": 69, "PBEsol": 19}}, "VASP's_error_in_b_in_HSE06_percent": 2}}, "²⁵Mg": {"I": "5/2", "γ/2π_MHz/T": -2.608, "Q_barn": 0.199, "natural_abundance_percent": 10.0, "tests_on_radicals": {"with s-like spin": {"all_electron_a_in_HSE06_MHz": -177, "VASP's_error_percent": {"HSE06": 0, "r²SCAN": -6, "PBEsol": 0}}, "VASP's_error_in_b_in_HSE06_percent": 1}}}, "about_the_shells": "No symmetry was imposed on the runs. The approximate point group has those of the crystal's operations that keep the nearby atoms within 0.07 Å (0.2 Å in a flexible network, if its bonds match), and the main spins and their couplings within 15%, in HSE06 or on a mesh if one was run. Spins and tensors are averaged over it, since the supercell and its k-point often have less symmetry than the defect. Where they split like nuclei by more than that, the group found is too low. A shell is the nuclei of one element that lie about as far from the defect's middle and whose principal values match within about 5% of the largest, by symmetry or by chance. Its values are their mean, and its place, neighbours and axis are those of one of them. Only the defect's own atoms, those with the most spin and the most strongly coupled are given, and none that lies nearly as close to the defect's image in the next cell. The values are for one frozen structure, whose spin can be gathered on fewer atoms than ESR finds. A real centre that hops or tunnels between like distortions shows their average, and one on another of the host's sites may differ.", "approximate_point_group": "D4h", "shells": [{"nucleus": "⁵¹V", "count": 1, "role": "the defect's own and the one with the most spin in HSE06", "place_Å": "0.00 0.00 0.00", "neighbours": "6 O at 2.02 to 2.08 Å", "spin_on_each_atom": {"HSE06": 1.85, "DD-PBE0": 1.86, "r²SCAN": 1.833, "PBEsol": 1.792}, "spin_in_its_sphere_in_HSE06": {"s": 0.011, "p": 0.014, "d": 1.814}, "isotropic_a_MHz": {"HSE06": -128, "DD-PBE0": -135, "PBEsol": -116}, "core's_part_of_a_in_HSE06_MHz": -236, "axial_b_MHz": {"HSE06": 53.4, "DD-PBE0": 54.4, "r²SCAN": 50.0, "PBEsol": 49.2}, "principal_values_in_HSE06_MHz": [-181, -181, -21.2], "axis_of_b_in_HSE06": "0.00 0.00 1.00", "quadrupole_coupling_eQVzz/h_MHz": {"HSE06": 10.4, "DD-PBE0": 10.7, "r²SCAN": 9.63, "PBEsol": 9.15}, "η_in_HSE06": 0.0}, {"nucleus": "¹⁷O", "count": 2, "place_Å": "0.00 0.00 -2.08", "from_the_nearest_atom_with_the_most_spin_Å": 2.08, "neighbours": "1 V at 2.08 Å and 5 Mg at 2.11 to 2.14 Å", "spin_on_each_atom": {"HSE06": 0.039, "DD-PBE0": 0.037, "r²SCAN": 0.046, "PBEsol": 0.049}, "spin_in_its_sphere_in_HSE06": {"p": 0.015}, "isotropic_a_MHz": {"HSE06": 0.92, "DD-PBE0": 0.79, "r²SCAN": -2.26, "PBEsol": 1.74}, "core's_part_of_a_in_HSE06_MHz": 1.49, "axial_b_MHz": {"HSE06": 1.72, "DD-PBE0": 1.63, "r²SCAN": 1.4, "PBEsol": 2.03}, "principal_values_in_HSE06_MHz": [4.36, -0.8, -0.8], "axis_of_b_in_HSE06": "0.00 0.00 1.00", "quadrupole_coupling_eQVzz/h_MHz": {"HSE06": -1.48, "DD-PBE0": -1.45, "r²SCAN": -1.45, "PBEsol": -1.55}, "η_in_HSE06": 0.0}, {"nucleus": "¹⁷O", "count": 4, "place_Å": "2.02 0.00 0.00", "from_the_nearest_atom_with_the_most_spin_Å": 2.02, "neighbours": "1 V at 2.02 Å and 5 Mg at 2.13 to 2.21 Å", "spin_on_each_atom": {"HSE06": 0.015, "DD-PBE0": 0.014, "r²SCAN": 0.015, "PBEsol": 0.02}, "spin_in_its_sphere_in_HSE06": {"p": -0.001}, "isotropic_a_MHz": {"HSE06": 1.45, "DD-PBE0": 1.5, "r²SCAN": 0.04, "PBEsol": 1.65}, "core's_part_of_a_in_HSE06_MHz": 0.06, "axial_b_MHz": {"HSE06": -2.33, "DD-PBE0": -2.25, "r²SCAN": -2.47, "PBEsol": -2.6}, "principal_values_in_HSE06_MHz": [4.03, 3.54, -3.21], "axis_of_b_in_HSE06": "0.00 0.00 1.00", "quadrupole_coupling_eQVzz/h_MHz": {"HSE06": -1.29, "DD-PBE0": -1.28, "r²SCAN": -1.27, "PBEsol": -1.23}, "η_in_HSE06": 0.92}, {"nucleus": "²⁵Mg", "count": 8, "place_Å": "2.11 0.00 -2.13", "from_the_nearest_atom_with_the_most_spin_Å": 3.0, "neighbours": "6 O at 2.08 to 2.13 Å", "spin_on_each_atom": {"HSE06": 0.001, "DD-PBE0": 0.001, "r²SCAN": 0.002, "PBEsol": 0.003}, "isotropic_a_MHz": {"HSE06": -0.42, "DD-PBE0": -0.36, "r²SCAN": -0.48, "PBEsol": -0.73}, "axial_b_MHz": {"HSE06": -0.17, "DD-PBE0": -0.17, "r²SCAN": -0.17, "PBEsol": -0.18}, "principal_values_in_HSE06_MHz": [-0.77, -0.25, -0.25], "axis_of_b_in_HSE06": "0.72 0.00 -0.70", "quadrupole_coupling_eQVzz/h_MHz": {"HSE06": 0.88, "DD-PBE0": 0.87, "r²SCAN": 0.84, "PBEsol": 0.84}}], "agreement_between_methods": {"about": "Each is against HSE06. The overlap is 1 − Σ|s − s′|/Σ(|s| + |s′|) over all atoms, and is 1 where their spins are the same. The counts and the mean are over the shells above that have a principal value of 5 MHz or more in HSE06, and the mean is of the changes' sizes, in the principal value whose axis lies nearest to that of HSE06's largest.", "DD-PBE0": {"overlap_of_the_atoms'_spins": 1.0, "shells_with_the_same_sign_of_a": "1 of 1", "mean_change_in_the_largest_principal_value_percent": 4}, "r²SCAN": {"overlap_of_the_atoms'_spins": 0.99, "shells_with_the_same_sign_of_a": "1 of 1", "mean_change_in_the_largest_principal_value_percent": 18}, "PBEsol": {"overlap_of_the_atoms'_spins": 0.97, "shells_with_the_same_sign_of_a": "1 of 1", "mean_change_in_the_largest_principal_value_percent": 9}}, "host_crystal": {"space_group": "Fm-3m", "primitive_cell_Å": ["2.1019 -2.1019 0.0000", "-2.1019 0.0000 -2.1019", "2.1019 2.1019 0.0000"], "supercell_matrix": [[1, 4, 5], [-1, -2, 3], [3, -2, -1]], "nearest_image_Å": 12.6}, "run_times": ["a rough start in PBEsol or PBEsol+U, an HSE06 relaxation, and the couplings in HSE06 and then in the three other methods, in VASP (160 atoms): 4,384 s on 16 vCPUs (AMD EPYC)."]}